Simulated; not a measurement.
{"title": "Diffusion of Rh through IrAl, by Ir vacancies", "series": ["Guests in IrAl, on the Ir site", "Rh in intermetallic compounds, on a host atom's site"], "method": "Plane-wave PAW DFT in our DFT code, in a neutral periodic cell of the ideal crystal, of fixed size, at 0 K, with no zero-point energy or spin–orbit coupling. The learned potential PET-OMat-S 1.0 proposed starting structures, and gives none of the values. r²SCAN relaxed them with quicker settings: a 2×2×2 k-mesh, a smearing of 0.2 eV, coarser grids, larger cores for a host's late metals, and plane waves that fade out around 390 eV. r²SCAN's energies are single points at those structures, on a 5×5×5 mesh (interpolated from a coarser one) with that cutoff at 570 eV and a search for lower electronic and magnetic states, and are extrapolated from a smearing of 0.1 eV to none. PBEsol, RPBE and optB86b-vdW gave single points on the coarse mesh, with spin only where r²SCAN has moments and with those structures stretched to each one's own lattice, and take r²SCAN's correction for the mesh.", "search": "The potential found 6 forms and tried 45 paths between them. r²SCAN then made 7 relaxations, screened the saddles that could matter by single points, and made 7 climbing-image elastic bands, from bent starts. No saddle's vibrations were calculated. The search allows one vacancy, within 5.4 Å of the guest, and at most one host atom on a wrong site, so it leaves out clusters of vacancies. This is diffusion through the perfect lattice, while in a real film grain boundaries are often much faster.", "definitions": "The migration barrier is the highest saddle of the lowest path found on which the guest can travel without end, over the defect's lowest form. The pair has to travel as a whole, so the vacancy must also get round the guest, or leave it and come back. A binding energy is positive where the two attract. The activation energies are the highest saddle over the lone guest on its site, with and without the cost of making the vacancy, and hold at low temperature while few guests are paired. But where a vacancy costs less than the binding energy, most guests on these sites are paired in equilibrium, so the one with equilibrium vacancies counts from the pair, and equals the migration barrier. Clusters aren't allowed for. A guest that prefers another sort of site has to pay that difference too. A removed host atom joins its own pure element (face-centred cubic Ir; face-centred cubic Al), so energies for different sites aren't for one equilibrium. A relaxation volume is by how much the defect would swell a free crystal, and directions are on the conventional cell's three axes.", "known_errors": "Against measurements, the main method's activation energies with equilibrium vacancies, taken at a pure element's chemical potential or midway between the two and not at these records' narrower limits, were 51% off on average (2.25 eV, and at worst 101% too high, for Mo in MoSi₂) for 10 cases in TiC, ZrC, NbC, NiAl, MoSi₂, TiSi₂, CoSi₂ and TiN, and 9 were too high. That misses our mark for the values. The other functionals erred alike. The cell's size and the search's limits explain a part. The rest, which wasn't tested, is probably that real samples are off stoichiometry, and diffuse by clusters of defects or along boundaries. So diffusion in a real film may be many decades faster. The barrier wasn't checked apart from the other terms. In tests, a final mesh 1.6 times as dense moved 9 barriers by 0.01 eV on average (0.4% of their size, and 0.03 eV at most), and 21 vacancies' formation energies by 0.03 eV on average (1.4% of their size, and 0.13 eV at most). Cells of twice the size moved 14 barriers by 0.09 eV on average (3.0% of their size, and 0.39 eV at most), and 12 vacancies' formation energies by 0.07 eV on average (2.3% of their size, and 0.29 eV at most). VASP in our DFT code's place moved 7 barriers by 0.01 eV on average (0.3% of their size, and 0.02 eV at most), and 4 vacancies' formation energies by 0.01 eV on average (0.3% of their size, and 0.02 eV at most). The search can miss a lower path or form. Of 53 routes that a test searched again, twice as hard and with other potentials, 4 ended with a saddle or a resting form over 0.1 eV lower, and 2 with one that much higher, by up to 23% of the barrier. Binding energies are less sure in proportion. The denser mesh moved 7 of them by 0.03 eV on average (9% of their size, and 0.06 eV at most), and the larger cells moved 10 by 0.04 eV (10%, and 0.14 eV at most).", "doubts": ["Some of these results are doubtful; see the notes after them."], "host": {"name": "IrAl", "structure": "CsCl type", "space_group": "Pm-3m (221)", "r²SCAN lattice constants, Å": [2.994, 2.994, 2.994], "r²SCAN bulk modulus, GPa": 250, "supercell": "108 sites, at least 12.7 Å from their images", "formation energy, eV per atom": {"r²SCAN": -1.04, "PBEsol": -0.93, "RPBE": -0.92, "optB86b-vdW": -0.93}, "r²SCAN mean Bader charges, e": {"Ir": -2.33, "Al": 2.33}}, "values": {"migration barrier, eV": {"r²SCAN": 5.09, "PBEsol": 4.83, "RPBE": 4.44, "optB86b-vdW": 4.56}, "vacancy's formation energy, eV": {"against pure Ir": {"r²SCAN": 0.61, "PBEsol": 0.62, "RPBE": 0.56, "optB86b-vdW": 0.57}}, "binding energy of the lowest pair, eV": {"r²SCAN": -0.01, "PBEsol": -0.01, "RPBE": 0.0, "optB86b-vdW": 0.0}, "activation energy at a fixed concentration of vacancies, eV": {"r²SCAN": 5.11, "PBEsol": 4.83, "RPBE": 4.44, "optB86b-vdW": 4.56}, "r²SCAN binding energy of a pair 5.19 Å apart, eV": -0.04, "the path's highest hop that moves the guest": {"in which": "an atom of Al moves 2.25 Å and an atom of Al moves 2.25 Å", "its top over the lowest pair, eV": {"r²SCAN": 4.9, "PBEsol": 4.51, "RPBE": 4.23, "optB86b-vdW": 4.35}}, "directions": "That barrier is for travel in all three dimensions.", "agreement": "r²SCAN, PBEsol, RPBE and optB86b-vdW put the migration barrier from 4.44 to 5.09 eV, a spread of 13% of r²SCAN's value."}, "rates": {"about": "Each is log₁₀ of a rate in s⁻¹, as ν exp(−E/kT) with that functional's energy. ν is 3.7 THz, the frequency in a sine-shaped well of the limiting hop's r²SCAN height, length and mass. That leaves out the entropy and the number of equivalent hops, which can add two or more decades, and an error of 0.1 eV is 0.75 decades at 400 °C.", "one pair's passages over the highest saddle": {"100 °C": {"r²SCAN": -56.2, "PBEsol": -52.6, "RPBE": -47.4, "optB86b-vdW": -49.0}, "400 °C": {"r²SCAN": -25.6, "PBEsol": -23.6, "RPBE": -20.7, "optB86b-vdW": -21.6}, "800 °C": {"r²SCAN": -11.4, "PBEsol": -10.1, "RPBE": -8.3, "optB86b-vdW": -8.8}}}, "the lowest form, in r²SCAN": {"form": "The guest is on a site of Ir, 0.0 Å from its centre. Empty site: Ir (4.2 Å from the guest).", "guest's nearest atoms' distances, Å": {"Al": [2.58, 2.58, 2.58, 2.58, 2.58, 2.58, 2.63, 2.63], "Ir": [2.99, 2.99, 3.0, 3.0, 3.0, 3.0]}, "guest's Bader charge, e": -1.68, "guest's Bader volume, Å³": 19.9, "guest's moment, μB": 0.0, "relaxation volume, Å³": -6.0, "atoms around the guest (x y z from it, Å)": "Al -1.49 -1.49 1.49; Al -1.49 1.49 1.49; Al 1.49 -1.49 -1.49; Al 1.49 1.49 -1.49; Al -1.49 -1.49 -1.49; Al -1.49 1.49 -1.49; Al 1.57 -1.41 1.57; Al 1.57 1.41 1.57; Ir 0.01 2.99 0.01; Ir 0.01 -2.99 0.01; Ir 3.00 0.00 -0.03; Ir -0.03 0.00 3.00; Ir 0.00 0.00 -3.00; Ir -3.00 0.00 0.00"}, "the highest saddle, in r²SCAN": {"on a hop in which": "an atom of Ir moves 3.04 Å", "that atom's nearest atoms' distances, Å": {"Al": [2.2, 2.33, 2.34, 2.5]}, "guest's nearest atoms' distances, Å": {"Al": [2.32, 2.49, 2.55, 2.55, 2.57, 2.66, 2.66, 2.69], "Ir": [2.91, 2.92, 2.92]}, "guest's Bader charge, e": -1.93, "guest's Bader volume, Å³": 20.3, "guest's moment, μB": 0.0, "relaxation volume, Å³": 1.9, "atoms around the guest (x y z from it, Å)": "Al -1.22 1.55 1.22; Al 1.44 -1.45 -1.44; Al 1.40 -1.41 1.61; Al -1.61 -1.41 -1.40; Al 1.43 1.58 -1.43; Al 1.45 1.58 1.57; Al -1.57 1.58 -1.46; Al -1.68 -1.27 1.68; Ir -0.11 -2.91 0.11; Ir -0.09 0.08 -2.92; Ir 2.92 0.08 0.09; Ir -3.09 0.12 0.08; Ir -0.07 0.11 3.09; Ir -0.02 3.17 0.02"}, "path": {"about": "Energies here are r²SCAN's with the quicker settings, over form A, which is the lowest with the final ones. These hops can be repeated without end, and each round advances the guest by 2.12 Å along [0 1 -1] on average.", "forms": {"A": {"energy, eV": 0.0, "form": "The guest is on a site of Ir, 0.0 Å from its centre. Empty site: Ir (4.2 Å from the guest)."}, "B": {"energy, eV": 0.03, "form": "The guest is on a site of Ir, 0.01 Å from its centre. Empty site: Ir (5.2 Å from the guest)."}, "C": {"energy, eV": 4.19, "form": "The guest is on a site of Al, 0.61 Å from its centre. Empty or shared site: Ir (2.0 Å from the guest). An atom of Al (2.5 Å from the guest) stands on a site of Ir."}}, "hops": [{"from": "A", "to": "B", "in which": "an atom of Ir moves 3.04 Å", "top, eV": 5.08}, {"from": "B", "to": "A", "in which": "an atom of Ir moves 3.04 Å", "top, eV": 5.08}, {"from": "A", "to": "C", "in which": "an atom of Al moves 2.07 Å and the guest moves 1.98 Å", "top, eV": 4.19}, {"from": "C", "to": "C", "in which": "an atom of Al moves 2.25 Å and an atom of Al moves 2.25 Å", "top, eV": 4.9}, {"from": "C", "to": "A", "in which": "an atom of Al moves 2.07 Å and the guest moves 1.98 Å", "top, eV": 4.19}]}, "notes_on_the_results": {"doubts": ["In r²SCAN this ideal crystal would gain by forming vacancies at any chemical potentials, so a real one probably differs from it, and nothing is given for an equilibrium.", "A host atom's hop limits the path, and atoms can take wrong sites well under its top. Cycles with two host atoms on wrong sites weren't tried, so the barrier is an upper bound."]}, "run_times": ["r²SCAN relaxation of the perfect supercell, in our DFT code (108 atoms): 48 s on 16 vCPUs (AMD EPYC).", "r²SCAN single points at the full cutoff, on the fine mesh with a search for lower electronic states, and on the coarse mesh, in our DFT code, 8 runs (107 to 108 atoms): 35 to 41 s each on one H100.", "single points in PBEsol, RPBE, optB86b-vdW, in our DFT code, 4 runs (107 to 108 atoms): 10 to 53 s each on one H100.", "relaxations of a reference crystal or molecule in each functional, in our DFT code, 8 runs (1 to 2 atoms): 6 to 71 s each on 8 vCPUs (AMD EPYC, Intel Xeon).", "a search for forms and paths with the learned potential PET-OMat-S 1.0, which only proposes structures (107 atoms): 424 s on 8 vCPUs (AMD EPYC).", "a stretch of the search for the lowest path, which is many r²SCAN relaxations and elastic bands, in our DFT code (107 atoms): 98 s on one H100.", "a search for single sites' forms with the learned potential PET-OMat-S 1.0, which only proposes structures, 2 runs (107 to 108 atoms): 47 to 259 s each on 4 vCPUs (AMD EPYC, Intel Xeon).", "r²SCAN relaxations of one site, in our DFT code, 2 runs (107 to 108 atoms): 35 to 132 s each on 8 vCPUs (AMD EPYC, AMD EPYC 9755)."]}